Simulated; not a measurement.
{"formula": "CaZn9Al2", "space_group": "I4_1/amd", "property": "Bader charges", "method": {"name": "r²SCAN, with Bader's analysis of the density", "program": "our DFT code", "known_error": "In our tests on over 100 crystals, our DFT code's and VASP's mean charges of an element differed by 0.01 e in the median, and by about 0.3 e at most, in perchlorates, where our DFT code's match a calculation with all the electrons."}, "notes": ["Sites are numbered by element in the order of the structure's list, and are given only where an element's atoms differ by 0.05 e or more.", "A Bader charge is not an oxidation state: in a salt it's usually smaller, and in an alloy it also counts how the atoms share the space.", "Our own script averages the atoms' charges, and gives any maximum of the density on a bond between two like atoms of a non-metal or metalloid to those atoms.", "Electrons between the atoms, as in an electride, count as an atom's unless the density has a maximum there."], "values": {"mean_charges_e": {"Ca": 1.4, "Zn": -0.35, "Al": 0.86}, "charges_of_unlike_sites_e": {"Zn1": -0.2, "Zn2": -0.36}, "mean_basin_volumes_Å3": {"Ca": 14.5, "Zn": 17.1, "Al": 12.0}}, "structure": {"origin_choice": 2, "cell": {"a": 10.519, "c": 6.95}, "sites": [["Ca", "4a", 0, 0.75, 0.125], ["Zn", "4b", 0, 0.25, 0.375], ["Zn", "32i", 0.1217, 0.0433, 0.1747], ["Al", "8d", 0, 0, 0.5]], "relaxed_in": "r²SCAN", "starting_structure": "a calculated one from the Alexandria database"}, "ground_state": {"method": "r²SCAN", "program": "our DFT code", "energy_above_hull_meV_per_atom": 39, "magnetic_order": "none"}, "run_times": {"this_property": ["Our DFT code, r²SCAN single point with Bader charges (24 atoms, 256 k-points): 48 s on 16 vCPUs (Intel Xeon)."]}}